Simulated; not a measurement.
{"property": "adsorption energy", "adsorbate": "Ru(EtCp)2", "adsorbate_name": "bis(ethylcyclopentadienyl)ruthenium", "adsorbate_formula": "C14H18Ru", "surface": "bare Ta(110)", "series": ["Adsorption of compounds of Ru on bare Ta(110), changing the ligands", "Adsorption of Ru(EtCp)2 on the close-packed faces of bare metals, changing the metal"], "definition": "The energy of the slab with one adsorbate, less those of the relaxed clean slab and the free adsorbate, so that a negative one means binding. It has no zero-point, thermal or spin–orbit term.", "method": "Plane-wave PAW DFT, with a dipole correction and Gaussian smearing of 0.2 eV, extrapolated to none. r²SCAN+rVV10 relaxed the slabs at a cutoff of 570 eV with a shifted 3×3 mesh. rev-vdW-DF2 and vdW-DF2 each relaxed the lowest structure and its references again, with no search of its own (so a looser form may be lower in it) and with the slab scaled to its own lattice, at 510 eV (570 for vdW-DF2). The free adsorbate is in a box, at Γ with 0.01 eV of smearing, relaxed from a conformer that the learned potential OrbMol chose. The DFT code's cutoffs are the middle of a smooth edge, and its single points have its search for lower electronic states. The slab's runs have no spin, and that with the adsorbate was tested for a magnetic state.", "slab": "The slab was cut from the bulk crystal, with 4 atomic layers. The lowest 2 are held at the bulk's places. Its cell has 64 Ta, and one adsorbate on one side, which is 0.81 per nm².", "search": "The learned potential PET-MAD with D3 and another learned potential proposed poses from 240 starts and 48 further moves. DFT took a few steps in 17 trials, and went on to relax 4. The search was for the whole molecule, and didn't look for its reactions, whose products may lie much lower. A further search with PET-MAD, from 80 more starts, let the molecule's ligands slip on its metal, and DFT's trials include its best whole poses. Starts were put in contact, so a barrier may lie between the gas and a structure here.", "known_errors": "Against 16 measured energies of NH₃ and small organic molecules on Cu, Ag, Au and Pt, r²SCAN+rVV10 failed our check. It missed them by 0.22 eV on average (31% of their mean), always binding too strongly, and changes between like cases by 0.22 eV (42%). The other methods' errors in the energies were 11% in rev-vdW-DF2, 34% in vdW-DF2 and 55% in RPBE (4 cases). None of those adsorbates had Ru. Against the RPA on its own structures, on Cu, Ru, Mo and TiN, r²SCAN+rVV10 bound molecules more strongly by 0.42 eV on average (44%, in 38 cases), and atoms and radicals by 0.45 eV (12%, in 17). rev-vdW-DF2 did so by 21% and 13%. In 70 random cases, two searches that were at least as thorough as this one differed by over 0.05 eV in five (by up to 1.2 eV, or about 50%), and in a sixth only one of them found a minimum with the molecule whole. So a lower structure is missed in a few per cent or more. In 25 cases, 1.3 to 2 times the area moved the energy by 0.02 eV on average (1%), and 0.19 at most. On ten metallic faces two more held layers moved CO's and O's energies by 0.06 eV on average (2%), and by 0.13 at most.", "notes": ["A ligand has slipped or loosened, so that 7 of the molecule's 10 Ru–C bonds are still near a normal length."], "doubts": ["Some of these results are doubtful; see the notes after them."], "adsorption_energy_eV": {"r²SCAN+rVV10": -4.3, "rev-vdW-DF2": -3.51, "vdW-DF2": -2.73}, "agreement": "The 3 functionals agree on the sign. They span 1.57 eV, or 37% of r²SCAN+rVV10's value.", "lower_product_from_another_start": {"about": "So in r²SCAN+rVV10 the whole adsorbate is at best metastable. The barrier to this wasn't calculated and may be high, and other products may lie lower.", "binding": "It is split into C14H17Ru (bonded to the surface's Ta) and H (bonded to the surface's Ta). Within the adsorbate 3 Ru–C and 1 C–H bonds opened.", "energy_from_the_same_zero_eV": {"r²SCAN+rVV10": -4.62, "rev-vdW-DF2": -3.8, "vdW-DF2": null}, "why_null": {"vdW-DF2": "It didn't keep this form in that functional. It is split into C7H9Ru (bonded to the surface's Ta), C7H8 (bonded to the surface's Ta) and H (bonded to the surface's Ta). Within the adsorbate 6 Ru–C and 1 C–H bonds opened."}}, "in_r²SCAN+rVV10": {"geometry": {"about": "A bond here is a distance within 0.4 Å of the sum of two covalent radii, or 0.3 Å with H.", "binding": "Its Ru is bonded to 3 Ta of the surface; 1 of its C is bonded to 2 Ta of the surface; 3 of its C are each bonded to 1 Ta of the surface; 2 of its C are each bonded to 3 Ta of the surface; 3 of its H are each bonded to 1 Ta of the surface. Within the adsorbate 2 Ru–C bonds opened.", "bonds_to_the_surface": {"adsorbate Ru (which had bonds to 10 C) to surface Ta": {"ang": [2.69, 2.75, 3.05], "bond_index_ICOBI": [0.56, 0.39, 0.2]}, "adsorbate C (which had bonds to 2 C, 1 H and 1 Ru) to surface Ta": {"ang": [2.15, 2.27, 2.3, 2.36, 2.37, 2.41, 2.47, 2.5, 2.53, 2.56, 2.57], "bond_index_ICOBI": [0.52, 0.38, 0.41, 0.31, 0.32, 0.35, 0.24, 0.2, 0.27, 0.2, 0.19]}, "adsorbate H (which had bonds to 1 C) to surface Ta": {"ang": [2.09, 2.13, 2.16], "bond_index_ICOBI": [0.1, 0.08, 0.06]}}, "height_of_its_lowest_C_over_the_outermost_Ta_ang": 1.7, "its_most_changed_bonds_free_and_adsorbed_ang": {"Ru–C": [[2.18, 3.293], [2.178, 3.063], [2.18, 2.706], [2.188, 2.313]], "C–C": [[1.428, 1.568], [1.427, 1.555], [1.427, 1.527], [1.428, 1.515]], "C–H": [[1.079, 1.162], [1.079, 1.134], [1.079, 1.127], [1.079, 1.113]]}, "largest_move_in_the_slab_but_for_H_ang": {"Ta": 0.23}, "shortest_distance_to_its_periodic_images_ang": 3.51}, "parts_of_the_energy_eV": {"straining_the_slab": 0.54, "straining_the_adsorbate": 8.65, "between_its_periodic_images_without_the_slab": 0.01, "joining_the_two_in_those_shapes": -13.5}, "rVV10's_term_within_the_whole_eV": -1.3, "bader_charges_e": {"net_on_the_adsorbate's_atoms": -2.62, "at_its_closest_bonds_before_and_after": {"adsorbate Ru (which had bonds to 10 C)": [0.66, 0.06], "adsorbate C (which had bonds to 2 C, 1 H and 1 Ru)": [-0.12, -0.5], "adsorbate H (which had bonds to 1 C)": [0.04, -0.07], "surface Ta": [-0.13, 0.46]}}, "dipole_of_the_free_adsorbate_debye": 0.55, "work_function_clean_and_covered_eV": [4.98, 3.22], "d_band_centre_of_the_clean_site_from_the_fermi_level_eV": {"Ta": 1.24}, "other_relaxed_structures": [{"binding": "Its Ru is bonded to 2 Ta of the surface; 3 of its C are each bonded to 1 Ta of the surface; 1 of its C is bonded to 2 Ta of the surface; 1 of its C is bonded to 3 Ta of the surface; 4 of its H are each bonded to 1 Ta of the surface. Within the adsorbate 1 Ru–C bond opened.", "closest_bonds": ["adsorbate Ru (which had bonds to 10 C) to surface Ta, 2.84 Å", "adsorbate C (which had bonds to 2 C, 1 H and 1 Ru) to surface Ta, 2.23 Å"], "energy_from_the_same_zero_eV": -3.39}], "structure": {"about": "In Å, from the slab's nearest atom, with z along the outward normal.", "cell_ang": [[11.41, 0.0, 0.0], [-3.803, 10.757, 0.0], [0.0, 0.0, 31.0]], "adsorbate": ["Ru -3.89 -1.29 2.20", "C -2.22 0.17 2.54", "C -2.58 -0.42 3.80", "C -3.00 0.33 5.02", "C -3.72 1.64 4.74", "C -2.35 -1.81 3.68", "C -1.79 -2.05 2.37", "C -1.28 -0.74 1.77", "H -2.18 1.24 2.41", "H -3.62 -0.32 5.65", "H -2.10 0.53 5.61", "H -3.07 2.34 4.20", "H -4.02 2.13 5.67", "H -4.61 1.49 4.13", "H -2.52 -2.56 4.43", "H -1.26 -3.03 2.18", "H -0.16 -0.53 2.01", "C -6.68 -2.52 1.88", "C -5.66 -2.57 2.96", "C -5.51 -3.76 3.87", "C -5.09 -5.08 3.24", "C -5.51 -1.25 3.48", "C -5.98 -0.34 2.47", "C -7.14 -1.04 1.70", "H -7.53 -3.24 2.08", "H -4.79 -3.49 4.65", "H -6.47 -3.92 4.38", "H -4.14 -4.96 2.69", "H -5.85 -5.45 2.54", "H -4.95 -5.86 3.98", "H -5.29 -1.00 4.51", "H -6.11 0.72 2.70", "H -8.08 -0.78 2.24"], "nearest_atoms_of_the_slab": ["Ta 0.00 0.00 0.00", "Ta -7.68 -2.79 0.00", "Ta -1.97 -2.64 0.19", "Ta -5.72 0.03 0.14", "Ta -8.55 -0.05 0.01", "Ta -2.86 0.10 0.06", "Ta -4.83 -2.77 0.17", "Ta -6.65 -5.48 -0.08", "Ta -3.76 -5.39 -0.03", "Ta -0.97 2.71 -0.09", "Ta 0.90 -2.76 -0.08", "Ta -0.94 -5.36 -0.04", "Ta -3.89 2.71 -0.07", "Ta -6.74 2.68 -0.06", "Ta -9.52 -5.38 -0.05", "Ta -5.76 -8.15 -0.04"]}}, "as_the_other_functionals_relaxed_it": {"rev-vdW-DF2": {"lattice_longer_by_percent": 0.2, "bond_from_its_Ru_to_Ta_ang": 2.7}, "vdW-DF2": {"lattice_longer_by_percent": 2.7, "binding": "Its Ru is bonded to 4 Ta of the surface; 4 of its C are each bonded to 1 Ta of the surface; 2 of its C are each bonded to 2 Ta of the surface; 2 of its H are each bonded to 1 Ta of the surface. Within the adsorbate 8 Ru–C bonds opened.", "bond_from_its_Ru_to_Ta_ang": 2.5}}, "orbital_levels_from_the_vacuum_eV": {"about": "An empty level within 1.2 eV of the vacuum is left out.", "r²SCAN+rVV10": {"free_adsorbate": {"highest_filled": -4.68}}}, "notes_on_the_results": {"doubts": ["It counts as whole, but has 3 Ru–C bonds stretched by over 18%, and so has gone part of the way to a reaction."]}, "runs_below": "They are those on the slab with its adsorbate, and any that ran out of memory. The references' had like inputs, and are left out with their warnings. The first steps were stopped after six on purpose, which the DFT code can call a failure.", "run_times": ["run in the DFT code that needed more memory, 19 runs: 72 to 841 s each on 8 vCPUs (AMD EPYC, Intel Xeon).", "relaxations with a learned potential, and not DFT (97 atoms): 37 s on one shared H100.", "search for poses with the learned potential PET-MAD-S 1.6.0 and D3, 2 runs (97 atoms): 1,061 to 1,289 s each on 16 vCPUs (AMD EPYC, Intel Xeon).", "r²SCAN+rVV10 first steps from several poses in the DFT code, 5 runs (97 atoms): 1,376 to 3,033 s each on 16 vCPUs (AMD EPYC, Intel Xeon).", "r²SCAN+rVV10 relaxation, 5 runs (97 atoms): 943 to 2,747 s each on 16 vCPUs (AMD EPYC, Intel Xeon).", "r²SCAN+rVV10 single point (97 atoms): 4,055 s on 32 vCPUs (Intel Xeon).", "r²SCAN+rVV10 single point, 2 runs (97 atoms): 536 to 710 s each on 16 vCPUs (AMD EPYC).", "rev-vdW-DF2 relaxation, 2 runs (97 atoms): 1,591 to 1,889 s each on 16 vCPUs (Intel Xeon).", "rev-vdW-DF2 single point, 2 runs (97 atoms): 263 to 375 s each on 16 vCPUs (Intel Xeon).", "vdW-DF2 relaxation, 2 runs (97 atoms): 4,508 to 5,159 s each on 16 vCPUs (AMD EPYC, Intel Xeon).", "vdW-DF2 single point, 2 runs (97 atoms): 243 to 426 s each on 16 vCPUs (AMD EPYC, Intel Xeon)."]}